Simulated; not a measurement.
{"formula": "W2MoSe6", "space_group": "P-6m2", "property": "point defect", "of": {"defect": "interstitial W"}, "method": {"name": "r²SCAN+rVV10 supercell at one k-point, searched from several starting structures in PBEsol, corrected for its size, and set against HSE06's band edges", "program": "VASP 6.6.1, with our DFT code for the band edges and the permittivity, and pydefect 0.10.1 for the correction"}, "notes": ["Charges from +4 to −2 were calculated, in a supercell of 81 atoms whose images lie 9.9 Å apart. There, at one mean-value k-point, away from Γ, VASP relaxed 23 defect structures with PBEsol, and then, with r²SCAN+rVV10, the best at each charge that the defect held. A relaxation stops, often at its first step in the second functional, once it is predicted to gain under 4 meV more in the first or 8 meV in the second, and that gain is counted. One that runs out of steps may have up to 50 meV left. The size correction (after Kumagai and Oba) uses a static permittivity of 5.6 to 14.7 by axis.", "Where W has a partly filled d or f shell, its levels are less sure, since r²SCAN misplaces such a shell.", "The remaining notes are on the crystal's structure and ground state.", "The gap in r²SCAN+rVV10 is typically 20 to 30% too narrow, by our tests."], "caution": "Some of these results are doubtful; see the notes after them.", "values": {"host_band_gap_eV": 1.53, "stable_charges": [3, 2, 1, 0], "transition_levels": [{"charges": "+3/+2", "above_valence_band_eV": 0.66, "below_conduction_band_eV": 0.87}, {"charges": "+2/+1", "above_valence_band_eV": 0.94, "below_conduction_band_eV": 0.6}, {"charges": "+1/0", "above_valence_band_eV": 0.94, "below_conduction_band_eV": 0.59}], "formation_energy_with_fermi_level_at_valence_band_top_eV": {"+3": 3.08, "+2": 3.74, "+1": 4.68, "0": 5.62}, "formation_energy_with_fermi_level_in_mid_gap_eV": 5.27, "growth_for_these_energies": {"favours_the_defect": "most", "chemical_potentials_from_elements_at_0_K_eV": {"W": 0.0}, "in_equilibrium_with": ["the phases into which the crystal would decompose, in its place", "elemental W"]}, "opposite_growth": {"chemical_potentials_from_elements_at_0_K_eV": {"W": -1.84}, "in_equilibrium_with": ["the phases into which the crystal would decompose, in its place", "elemental Se", "solid W₃MoSe₈ from the Materials Project", "solid WMoSe₄ from the Materials Project"], "adds_to_formation_energy_eV": 1.84}, "unpaired_electrons": {"+3": 3, "+2": 2, "+1": 1, "0": 0}, "capture_of_a_carrier": {"charge_before": 3, "captures": "electron", "zero_phonon_line_eV": 0.87, "relaxation_energy_eV": 0.04, "mean_phonon_energy_meV": null, "huang_rhys_factor": null, "classical_barrier_to_nonradiative_capture_eV": null, "emission_peak_if_radiative_eV": 0.83, "emission_width_at_300_K_eV": 0.1}}, "structure": {"cell": {"a": 3.301, "c": 20.302}, "sites": [["W", "2g", 0, 0, 0.3232], ["Mo", "1c", "1/3", "2/3", 0], ["Se", "2g", 0, 0, 0.0817], ["Se", "2h", "1/3", "2/3", 0.2412], ["Se", "2h", "1/3", "2/3", 0.4052]], "relaxed_in": "r²SCAN+rVV10", "starting_structure": "a calculated one from the Alexandria database"}, "ground_state": {"method": "r²SCAN+rVV10", "program": "our DFT code", "energy_above_hull_meV_per_atom": 11, "magnetic_order": "none"}, "notes_on_the_results": {"notes": ["Aligned by the mean electrostatic potential, HSE06's valence-band top lies 0.20 eV below r²SCAN+rVV10's, and its conduction-band bottom 0.21 eV above r²SCAN+rVV10's, whose gap is 1.13 eV with the supercell's settings. These values leave out spin–orbit coupling, which narrows the ground state's gap by 0.08 eV. Unless it is said below, a deep level stays put while those edges move, so its depth changes by that edge's shift.", "At a charge of +3, with three unpaired electrons and 77% of the atoms' spin on one W, it has 6 Se at 2.63 Å. At a charge of +2, with two unpaired electrons and 72% of the atoms' spin on one W, it has 6 Se at 2.60 Å. At a charge of +1, with one unpaired electron and 66% of the atoms' spin on one W, it has 6 Se at 2.57 Å. At a charge of 0, it has 6 Se at 2.56 Å.", "These energies put the crystal 9 meV per atom above its competing phases of other formulas, which is within the functional's error, so it is taken as level with them, which narrows the chemical potentials' range or fixes them.", "At a charge of +3 the defect can capture an electron from the conduction-band bottom, which frees 0.87 eV. The atoms then move, by 3.1 amu^½ Å in mass-weighted distance, and give 0.04 eV to phonons, so the emission peaks at 0.83 eV. They relax too little within the cell for the phonons' energy to be told from noise, but by a classical estimate the band is 0.10 eV wide at half its height at 300 K. As it came, that energy is 23 meV, for a Huang–Rhys factor of 1.7, which is only for information. The two states' parabolas cross 4.6 eV up, which is the classical barrier to capture without light. Any error in HSE06's gap passes into these energies. This isn't the light of a transition within W's own d or f shells, which wasn't calculated. With so little relaxation the barrier can't be told from noise either. In our tests in GaN, this method's emission peaks were 0.15 to 0.9 eV too low.", "With the Fermi level at the valence-band top, the formation energy is 10.38 eV at a charge of −2. By these runs that charge is never stable, and in a larger cell the defect may not keep it.", "The charge +1 is stable by only 0.01 eV, which is within this method's error, so it may not be stable at all. Each charge's spin was chosen at a k-point that splits degenerate levels, and in PBEsol unless another came close there, so a higher one may be the true one. Only its likeliest places were calculated, so a lower one may have been missed. Only the nearest neighbours are listed, so longer bonds may be left out.", "The remaining notes are on the crystal's structure and ground state.", "The crystal lies 11 meV per atom above another structure of this formula, one from our own calculations in space group Cmcm."], "on_the_method": {"known_error": "This sort of defect wasn't checked systematically, but donors' levels deeper than 0.1 eV were 0.4 eV from measured ones on average, and anion vacancies' 0.6 eV; formation energies were 0.5 eV off for Schottky and Frenkel pairs, nearly all in halides, and a like calculation of neutral oxygen vacancies was 0.8 eV off."}}, "run_times": {"this_property": ["Our DFT code, r²SCAN single point, 2 runs (9 atoms): 13 s (98 k-points) and 17 s (242 k-points) on 4 vCPUs (AMD EPYC).", "Our DFT code, r²SCAN single point with band energies, 2 runs (9 atoms, 98 k-points): 18 s (bands at 23 k-points) and 23 s (bands at 47 k-points) on 4 vCPUs (AMD EPYC).", "Our DFT code, HSE06 single point with band energies (9 atoms, 128 k-points, bands at 3 k-points): 95 s on 16 vCPUs (Intel Xeon).", "Our DFT code, r²SCAN single point with band energies (9 atoms, 162 k-points, bands at 4 k-points): 18 s on 4 vCPUs (Intel Xeon).", "Our DFT code, r²SCAN DFPT Γ-point phonons, permittivity and Born charges with their ground state (9 atoms, 200 k-points, further k-points of its own for the field's response): 99 s on 16 vCPUs (Intel Xeon).", "pydefect, finite-size charge corrections, 29 runs: 2 to 3 s each on 4 vCPUs, summing to 74 s.", "Its runs, timed or not, include those on the perfect crystal, and any on an element, but not those behind its hull of competing phases."]}}